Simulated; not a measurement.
{"formula": "Li3YSc2Se6", "space_group": "C2/m", "property": "spin–orbit splittings at the band edges", "method": {"name": "r²SCAN with spin–orbit coupling", "program": "dft", "known_error": "In our tests on 11 semiconductors with no atom heavier than tellurium, r²SCAN's split-off energies were typically 5% under the measured ones (in Carrier and Wei, arXiv:cond-mat/0403409), while its gaps are usually too narrow, and its spin splittings have had only one test against measurement (Sakano et al., arXiv:1205.3005)."}, "notes": ["The bands, and so the gap, were made self-consistent with spin–orbit coupling, with no atom moved.", "The crystal has an inversion, which with time reversal keeps every level twofold, so no band's spins are split.", "Coordinates of k are in the reciprocal axes of the conventional cell.", "The remaining notes are on the crystal's structure and ground state.", "The gap in r²SCAN is typically 20 to 30% too narrow, by our tests."], "structure": {"cell": {"a": 6.807, "b": 11.791, "c": 6.82, "beta": 109.44}, "sites": [["Li", "2a", 0, 0, 0], ["Li", "4g", 0, 0.3327, 0], ["Y", "2d", 0, 0.5, 0.5], ["Sc", "4h", 0, 0.1667, 0.5], ["Se", "4i", 0.236, 0, 0.7456], ["Se", "8j", 0.2457, 0.173, 0.2561]], "relaxed_in": "r²SCAN", "starting_structure": "a calculated one from the Alexandria database"}, "values": {"r²SCAN_gap_without_the_coupling_eV": 1.67, "r²SCAN_gap_with_the_coupling_eV": 1.53, "valence_top_at": "Γ", "conduction_bottom_at": "zone-boundary point k = (0, 1, 0)", "valence_split_off_energy_eV": 0.42, "valence_spin_splitting_meV": 0, "valence_spin_splitting_coefficient_α_eV_Å": 0, "conduction_spin_splitting_meV": 0, "conduction_spin_splitting_coefficient_α_eV_Å": 0}, "ground_state": {"method": "r²SCAN", "program": "dft", "energy_above_hull_meV_per_atom": 6, "magnetic_order": "none"}, "notes_on_the_results": {"notes": ["Without the coupling, the valence edge at Γ has three levels within 45 meV. With it, the second pair of levels there lies 32 meV lower than the first, and the third 441 meV lower. That fits one threefold level which the crystal field has split, with a split-off energy of 424 meV, though the levels' orbitals weren't examined.", "Without the coupling, the conduction edge isn't a threefold level that lies clear of the other bands, so it gets no split-off energy."]}, "run_times": {"this_property": ["r²SCAN+SOC single point with band energies (12 atoms, 36 k-points, with a search for the band edges over many further k-points): 11 s on 16 vCPUs (AMD EPYC)."]}}